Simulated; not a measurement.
{"formula": "ZnGaON", "space_group": "Pmc2_1", "property": "refractive index and optical absorption", "method": {"name": "r²SCAN by independent particles, moved to HSE06's gap, without excitons, local fields, phonons or spin–orbit coupling", "program": "dft", "known_error": "In our tests on 54 crystals with direct gaps over 1.2 eV, it missed the refractive index measured below the gap by 3% on average, while Abbe numbers were about a quarter too high, and absorption near the edge was often only half the measured."}, "notes": ["The onsets share the error of HSE06's gap. In our tests on 150 semiconductors to which it gave 1 to 4 eV, HSE06 missed the measured gap by 0.3 eV on average, and was up to about 1 eV too narrow in ionic ones.", "The remaining notes are on the crystal's structure and ground state.", "The gap of an oxide of Zn, Cd, In or tetravalent Sn in r²SCAN is often half the real one."], "values": {"refractive_index_at_long_wavelengths": 2.1, "electronic_permittivity": 4.43, "refractive_index_at_589_nm": 2.2, "refractive_index_at_589_nm_by_polarisation": {"along a": 2.17, "along b": 2.2, "along c": 2.22}, "birefringence_at_long_wavelengths": 0.028, "birefringence_at_589_nm": 0.053, "abbe_number": null, "onset_of_direct_absorption_at_1_per_μm_eV": 2.71, "onset_above_band_gap_eV": 0.05, "onset_of_direct_absorption_at_10_per_μm_eV": 3.57, "direct_absorption_at_589_nm_per_μm": 0, "efficiency_of_an_ideal_solar_cell_0.5_μm_thick_by_direct_absorption_percent": 8.5}, "structure": {"cell": {"a": 3.203, "b": 5.593, "c": 5.199}, "sites": [["Zn", "2a", 0, 0.1532, 0], ["Ga", "2b", 0.5, 0.329, 0.4868], ["O", "2b", 0.5, 0.3481, 0.8582], ["N", "2a", 0, 0.1821, 0.3791]], "relaxed_in": "r²SCAN", "starting_structure": "a calculated one from the Open Quantum Materials Database"}, "ground_state": {"method": "r²SCAN", "program": "dft", "energy_above_hull_meV_per_atom": 42, "magnetic_order": "none"}, "notes_on_the_results": {"notes": ["Every transition is moved up by 1.00 eV, which makes the least direct gap 2.67 eV, as in HSE06. That is also its band gap.", "The transition across r²SCAN's least direct gap, at Γ, is allowed: its Kane energy 2|p|²/m is 2.53 eV, as a mean over polarisations (0.00 along a, 7.6 along b and 0.00 along c). Another strong transition lies only 0.07 eV higher, and isn't counted.", "Some polarisation reaches 1 per μm at 2.67 eV, and at 2.95 eV all of them do, a spread of 0.28 eV. By axis, it is first reached at 2.95 eV along a, 2.67 eV along b and 2.73 eV along c.", "Up to 10 eV, the mean ε₂, smoothed, has a peak of 5.2 at 8.2 eV.", "The mean index rises by 0.1059 from 656 to 486 nm, for an Abbe number of 11.3, which doesn't count, since the crystal absorbs at or near those wavelengths.", "Sunlight (AM1.5G) offers 4.3 mA/cm² above the band gap of 2.67 eV, of which a film 500 nm thick on a mirror, with no reflection at its front, absorbs 3.9. With only the radiative loss of a perfect absorber with that gap, a film's efficiency would be 8.5%.", "The remaining notes are on the crystal's structure and ground state.", "The crystal lies 42 meV per atom above another structure of this formula, one from our own calculations in space group P3m1."]}, "run_times": {"this_property": ["HSE06 single point with band energies (8 atoms, 108 k-points, bands at 4 k-points): 12 s on 16 vCPUs (AMD EPYC).", "r²SCAN single point with independent-particle optics, 2 runs (8 atoms, 168 k-points): 14 s (1 k-point for the optics, 12 empty bands) and 2.9 min (23 empty bands) on 4 vCPUs (AMD EPYC).", "Together these used 16 vCPU-minutes."]}}